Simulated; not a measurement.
{"formula": "ZrMnSi2", "space_group": "Pbam", "property": "orbital make-up of the electronic states", "method": {"name": "r²SCAN, with Löwdin's projections of the states", "program": "our DFT code", "known_error": "In our tests on 61 crystals, our DFT code and VASP agreed within 0.05 eV on a centre and 1 point on a share nine times in ten, but another choice of orbitals often changes a share by 10 to 60% of itself, and typically moves a centre by 0.1 eV, or by 0.3 for an early metal's d and 0.7 for a metal's p."}, "notes": ["Our DFT code projects the states on free atoms' orbitals, made orthogonal by Löwdin's method, and our own script averages over energy, so counts and shares are approximate.", "A shell's centre is the mean energy of the middle 80% of its filled states, over all its element's atoms, and its marks are the means around their 10% and 90% points. Its count includes its share of the bonds, so a formally empty shell has one too.", "Energies are from the Fermi level, and states are counted down to −12 eV, or −17 for Zr 4d and Si 3p. A shell may have gaps between its marks, so its centre is a mean and needn't be a level. Weight in a distant band can pull a mark far out, and the centre too.", "Densities of states are of both spins, and are converged to about 5%, except beside narrow peaks and in dips. Those at the Fermi level are averaged over about 0.1 eV, so beside a steep edge they take in its tail.", "The rest of the states lies in shells that aren't named, such as most elements' outer s, or in no orbital, as between the atoms. Most metals' empty p shells aren't projected on, so their neighbours' counts and shares take in part of that weight.", "The remaining notes are on the crystal's structure and ground state.", "r²SCAN can give a metal moments that are too large, or that the real one lacks, and can choose the wrong order."], "caution": "The crystal's structure or ground state is in some doubt; see the notes after the results.", "structure": {"cell": {"a": 9.148, "b": 9.911, "c": 7.875}, "sites": [["Zr", "4g", 0.1674, 0.1795, 0], ["Zr", "8i", 0.1736, 0.4525, 0.2468], ["Mn", "4e", 0, 0, 0.2428], ["Mn", "8i", 0.0859, 0.7505, 0.2532], ["Si", "4g", 0.0395, 0.6179, 0], ["Si", "4g", 0.125, 0.8932, 0], ["Si", "4h", 0.0361, 0.6168, 0.5], ["Si", "4h", 0.1054, 0.9049, 0.5], ["Si", "8i", 0.1619, 0.1799, 0.3505]], "relaxed_in": "r²SCAN", "starting_structure": "a calculated one from the Materials Project"}, "values": {"filled_shells": {"Zr 4d": {"electrons_per_atom": 3.3, "centre_eV": -2.64, "lower_mark_eV": -6.9, "upper_mark_eV": -0.6}, "Mn 3d": {"electrons_per_atom": 5.9, "centre_eV": -2.39, "lower_mark_eV": -4.6, "upper_mark_eV": -0.7}, "Si 3p": {"electrons_per_atom": 2.9, "centre_eV": -3.75, "lower_mark_eV": -7.8, "upper_mark_eV": -1.4}}, "states_at_the_fermi_level_per_eV_per_atom": 0.34, "mean_states_per_eV_per_atom_in_ranges_from_the_fermi_level": {"−1.5 to 0 eV": 0.56, "−0.3 to 0 eV": 0.37, "0 to 0.3 eV": 0.43, "0 to 1.5 eV": 0.56}, "shares_at_the_fermi_level_percent": {"Mn 3d": 43, "Zr 4d": 32, "Si 3p": 16, "the rest": 8}, "states_at_the_fermi_level_per_eV_per_atom_of_its_element": {"Zr 4d": 0.44, "Mn 3d": 0.58, "Si 3p": 0.11}}, "ground_state": {"method": "r²SCAN", "program": "our DFT code", "energy_above_hull_meV_per_atom": 8, "magnetic_order": "antiferromagnetic"}, "notes_on_the_results": {"notes": ["Within 1.5 eV of the Fermi level the density of states, per eV and atom and averaged over about 0.1 eV, is highest (0.80) at the lower end of that range. Within 1.5 eV of the Fermi level it is lowest (0.34) at the Fermi level.", "The remaining notes are on the crystal's structure and ground state.", "In its magnetic order, a distortion shifts atoms by up to 0.02 Å, which is averaged out in the structure that is given."]}, "run_times": {"this_property": ["Our DFT code, r²SCAN single point with density of states (96 atoms, 36 k-points, 252-point k-mesh for the density of states, spin-polarised): 40 min on 16 vCPUs (AMD EPYC)."]}}